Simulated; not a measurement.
{"formula": "CsIO3", "space_group": "R3m", "property": "surface energy and band edges", "of": {"face": "(1 1 -2 0)", "termination": "O, with CsIO at 1.39 Å beneath it as cut"}, "method": {"name": "r²SCAN on a slab, with HSE06 for the band edges that are marked so", "program": "dft", "known_error": "In our tests on ten faces, ionisation energies were on average 0.4 eV off in HSE06 and 0.8 in r²SCAN, and up to 1.1 and 1.7 too low (MgO), and seven faces' affinities 0.3 and 0.4 eV off on average, and up to 0.9 and 1.2; the surface energy is untested."}, "notes": ["The cut breaks 19.3 Cs–O (3.23 to 3.35 Å) bonds per nm², for the two new faces together.", "The slab is bare and stoichiometric. A learned potential (PET-OMat) chose its cut and starting positions, from which r²SCAN relaxed it, with its middle held. A reconstruction may have been missed.", "The remaining notes are on the crystal's structure and ground state.", "The gap in r²SCAN is typically 20 to 30% too narrow, by our tests.", "With spin–orbit coupling a gap in r²SCAN is usually too narrow, so it needn't be nearer the real one than the gap without."], "caution": "Some of these results are doubtful; see the notes after them.", "values": {"surface_energy_J_per_m2": 0.25, "ionisation_energy_eV": 6.38, "electron_affinity_eV": 2.87, "ionisation_energy_hse06_eV": 6.93, "electron_affinity_hse06_eV": 2.63, "gap_at_face_eV": 3.51, "tensile_surface_stress_averaged_over_directions_N_per_m": 0.0, "outer_atoms_move_out_from_slab_middle_A": {"O": -0.23}}, "structure": {"cell": {"a": 6.632, "c": 8.122}, "sites": [["Cs", "3a", 0, 0, 0], ["I", "3a", 0, 0, 0.4823], ["O", "9b", 0.1399, 0.8601, 0.3787]], "relaxed_in": "r²SCAN", "starting_structure": "a calculated one from the Open Quantum Materials Database", "slab": {"atoms": 35, "thickness_A": 23.2, "surface_cell": {"a": 4.69, "b": 6.63, "gamma": 90.0}}}, "ground_state": {"method": "r²SCAN", "program": "dft", "energy_above_hull_meV_per_atom": 0, "magnetic_order": "none"}, "notes_on_the_results": {"notes": ["Those differ slightly, which adds to the error of any difference between the runs, and can by itself fail a check.", "The values leave out spin–orbit coupling, which takes the crystal's gap from 3.51 to 3.31 eV, and can move both band edges."]}, "run_times": {"this_property": ["The learned potential PET-OMat, first guess at the structure, which DFT may not use (5 atoms): 8 s on 4 vCPUs (AMD EPYC).", "The learned potential PET-OMat, screening and relaxations of candidate slabs, 5 runs (at most 128 atoms): from 44 s (1 face) to 6.6 min (12 faces) on 16 vCPUs (AMD EPYC), summing to 11 min.", "r²SCAN relaxation in a fixed cell, 2 runs (12 k-points, cell with vacuum, 5 steps): 29 s (25 atoms) and 33 s (35 atoms) on 16 vCPUs (Intel Xeon).", "r²SCAN single point, 13 runs: from 20 s (25 atoms, 20 k-points, cell with vacuum) to 7.7 min (80 atoms, 45 k-points, cell with vacuum) on 16 vCPUs (Intel Xeon), summing to 24 min.", "r²SCAN single point, 11 runs: from 10 s (5 atoms, 144 k-points) to 3.0 min (5 atoms, 1,944 k-points) on 4 vCPUs (Intel Xeon), summing to 9.3 min.", "r²SCAN single point with band energies (35 atoms, 20 k-points, bands at 29 k-points, cell with vacuum): 73 s on 16 vCPUs (Intel Xeon).", "r²SCAN single point with band energies, 2 runs (5 atoms, bands at 1 k-point): 6 s (54 k-points) and 8 s (80 k-points) on 4 vCPUs (Intel Xeon).", "HSE06 single point, 2 runs: 6 s (5 atoms, 54 k-points) and 26 s (25 atoms, 6 k-points, cell with vacuum) on 16 vCPUs (Intel Xeon).", "r²SCAN single point, 2 runs (25 atoms, cell with vacuum): 48 s (25 k-points) and 1.8 min (144 k-points) on 16 vCPUs (Intel Xeon).", "Together these used 12 vCPU-hours.", "These runs were for 7 cuts of its faces together."]}}